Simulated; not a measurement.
{"material": "amorphous Zn₄₂Sn₃₇In₂₁ oxide", "nominal_atomic_percent": {"In": 8.48, "O": 59.6, "Sn": 14.95, "Zn": 16.97}, "how_its_cells_were_made": "The learned potential PET-MAD-S 1.6 cooled 6 melts of about 100 atoms (starting temperature 3100 to 3700 K) at 77 to 610 K/ps, with its pressure corrected to DFT's, to 45% of their starting temperature, and then to 300 K in a few ps. VASP, in r²SCAN+rVV10 without spin, then relaxed each glass's atoms and volume at 0 K. Springs kept the hot anions from pairing. So fast a quench leaves more disorder than a real glass has, and the composition may really crystallise or unmix.", "cell": "Number 2 of 6. One cell's values scatter about the glass's.", "atoms_in_the_cell": {"In": 8, "O": 59, "Sn": 15, "Zn": 17}, "structure": {"method": "A learned potential's quench, last relaxed in r²SCAN+rVV10 by our DFT code.", "cubic_cell_side_angstrom": 10.823, "positions_angstrom": {"In": [[9.73, 6.59, 3.7], [5.87, 6.28, 9.69], [6.26, 3.82, 7.45], [4.51, 9.68, 3.39], [5.93, 0.85, 5.75], [2.65, 9.7, 5.83], [0.31, 7.73, 6.52], [4.29, 1.24, 9.37]], "O": [[9.82, 5.03, 7.66], [9.11, 10.0, 3.91], [6.19, 1.24, 0.62], [3.19, 10.4, 10.1], [0.58, 0.7, 9.54], [0.32, 2.82, 7.8], [2.97, 8.49, 4.07], [9.89, 2.18, 5.17], [8.21, 3.92, 0.49], [9.4, 0.61, 0.69], [5.03, 8.65, 1.61], [4.82, 5.5, 7.81], [10.77, 3.21, 10.78], [1.65, 0.97, 5.14], [6.73, 7.5, 7.51], [6.87, 4.56, 3.61], [9.59, 7.88, 8.06], [7.0, 5.29, 6.1], [9.6, 4.55, 3.98], [3.82, 5.6, 10.41], [3.57, 0.47, 2.36], [7.9, 9.54, 1.35], [1.8, 3.93, 5.65], [6.36, 2.09, 4.04], [6.48, 10.32, 3.65], [10.46, 5.99, 10.42], [1.67, 9.15, 7.72], [8.56, 2.17, 2.68], [0.25, 0.3, 2.74], [4.27, 8.33, 6.86], [0.64, 9.29, 5.24], [7.54, 5.19, 8.84], [4.27, 5.53, 4.82], [0.78, 6.55, 4.65], [10.61, 9.11, 10.74], [4.78, 2.89, 6.0], [9.83, 0.17, 6.86], [3.11, 2.45, 10.71], [7.62, 2.52, 6.36], [7.18, 9.93, 6.33], [1.87, 6.44, 7.13], [7.92, 7.42, 3.03], [2.96, 2.35, 8.12], [2.21, 6.16, 1.77], [7.47, 9.97, 9.05], [5.89, 6.01, 1.17], [2.22, 7.85, 10.06], [8.96, 7.45, 5.55], [0.97, 2.81, 2.66], [4.16, 0.04, 5.17], [7.66, 7.28, 10.54], [10.67, 7.96, 2.39], [4.99, 8.19, 9.44], [8.54, 2.61, 8.99], [5.51, 3.05, 9.23], [4.29, 3.66, 2.43], [5.21, 0.32, 7.78], [5.85, 7.9, 4.64], [1.73, 4.54, 9.25]], "Sn": [[10.25, 2.12, 1.61], [7.57, 8.87, 4.58], [9.36, 4.4, 9.7], [9.88, 9.71, 1.82], [6.84, 7.84, 1.43], [8.36, 6.35, 7.23], [9.43, 2.06, 7.27], [1.7, 5.99, 10.68], [8.18, 3.18, 4.37], [1.34, 9.74, 9.62], [1.41, 2.47, 9.51], [5.1, 3.77, 4.21], [10.58, 0.2, 4.88], [5.88, 9.29, 7.97], [5.35, 6.68, 6.12]], "Zn": [[7.18, 4.74, 1.78], [2.06, 1.19, 3.17], [7.71, 10.82, 10.69], [3.95, 8.86, 0.1], [8.78, 9.66, 7.7], [3.74, 4.18, 9.03], [1.65, 7.61, 3.08], [0.46, 3.62, 4.35], [2.42, 5.75, 5.28], [3.08, 7.57, 8.24], [7.03, 2.65, 10.39], [4.03, 5.4, 1.56], [0.95, 4.67, 7.34], [2.71, 2.29, 6.21], [9.48, 7.69, 10.09], [4.18, 1.98, 1.42], [7.0, 0.91, 2.44]]}}, "density": {"method": "The volume that VASP's r²SCAN+rVV10 gave after the learned potential's quench.", "known_error": "It was 4% from the measured density (root mean square) in 45 oxide glasses and dense films.", "g_per_cm3": 6.23}, "thermal_conductivity": {"method": "Calculated by the harmonic theory of Allen and Feldman, in r²SCAN+rVV10 without spin, by our plane-wave PAW DFT code. That relaxed the cell's atoms again at its volume, to 0.003 eV/Å, and found its force constants by perturbation theory, at 500 eV and Γ. They were interpolated to 4×4×4 wavevectors, with the long-ranged forces of the Born charges. A mode's diffusivity sums its couplings to the others by the heat flux, and we gave that sum's delta function a Gaussian's standard deviation of 0.98 meV, which is four spacings of the lower half of the modes. The modes have Bose–Einstein statistics, and the structure is frozen at every temperature. Anharmonicity, the long free paths of sound waves, any electrons' heat and a film's interfaces are left out.", "known_error": "It usually reads low, and it failed its check on films. For about 55 bulk oxide glasses at room temperature, it gave a median 0.8 of the measured value, and 0.65 to 1.1 for eight in ten. About a quarter of those were measured as diffusivities, which we multiplied by our own heat capacities. For 19 oxide and nitride films the median was 0.8 too, but that range was 0.5 to 1.6, and it predicted the changes between one laboratory's films no better than assuming none. In–Zn and In–Ga–Zn oxides read 0.45 to 0.75, and no oxide of Hf or Zr could be checked. Other temperatures are nearly unchecked, and the cold values can be much lower still, as Si₃N₄'s was at 100 K.", "cautions": ["Some of these results are doubtful; see the notes after them."], "at_300_k_w_per_m_k": 0.745, "along_x_y_and_z_at_300_k_w_per_m_k": [0.788, 0.74, 0.706], "by_temperature_w_per_m_k": {"100 K": 0.436, "150 K": 0.565, "200 K": 0.649, "250 K": 0.706, "300 K": 0.745, "400 K": 0.792, "500 K": 0.817, "600 K": 0.832}, "notes_on_the_results": {"cautions": ["In this cell, the Bragg reflections are near or over our limit for a glass, so there may be some crystalline order."]}}, "dielectric_response": {"method": "Perturbation theory in r²SCAN+rVV10 by our DFT code, on a shifted 2×2×2 mesh, with the ions' part from the harmonic modes at Γ. One soft mode can dominate that part in a cell.", "known_error": "These weren't themselves checked against measurements. In 356 oxide cells both constants were a median 2% above those of a method in VASP, whose static constant erred by about 25% against measured oxides. That one was 1.6 to 1.8 times too high for five of nine films with much La or Zr, and only 0.4 to 0.6 of the four highest measured constants, those of Nb₂O₅, SrTa₂O₆, LaLuO₃ and a bismuth borate.", "electronic_dielectric_constant": 4.35, "static_dielectric_constant": 15.5, "mean_born_charges_e": {"In": 3.27, "O": -2.07, "Sn": 3.94, "Zn": 2.16}}, "notes_on_the_results": {"remarks": ["1 of the 6 melts showed Bragg peaks at first, and ended amorphous only when cooled again, faster."]}, "run_times": ["r²SCAN+rVV10 relaxation, perturbation theory with a field and Allen–Feldman sums in our DFT code (99 atoms): 671 s on 16 vCPUs (AMD EPYC)."]}